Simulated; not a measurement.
{"formula": "Ca2ZrTiSi2O10", "space_group": "P-1", "property": "point defect", "of": {"defect": "Al on Si's site"}, "method": {"name": "HSE06 supercell at one k-point, with the atoms held where r²SCAN left them after a search in PBEsol, and corrected for its size", "program": "VASP 6.6.1, with our DFT code for the band gap and the permittivities, and pydefect 0.10.1 for the correction", "known_error": "Only two deep acceptors' levels were checked, which were 0.06 and 0.13 eV deeper than measured; it binds localised holes less deeply than our study in r²SCAN, by up to 2 eV in the widest gaps."}, "notes": ["Charges from +3 to −1 were calculated, in a supercell of 80 atoms whose images lie 10.2 Å apart. There, at one mean-value k-point, away from Γ, VASP relaxed 16 defect structures with PBEsol, and then, with r²SCAN, the best at each charge that the defect held. A relaxation stops, often at its first step in the second functional, once it is predicted to gain under 4 meV more in the first or 8 meV in the second, and that gain is counted. One that runs out of steps may have up to 50 meV left. The size correction (after Kumagai and Oba) uses a static permittivity of 12 to 28 by axis.", "The remaining notes are on the crystal's structure and ground state.", "In a wide-gap oxide of Ti, V, Nb, Ta, Mo or W, the gap in r²SCAN is typically 0 to 15% below the measured edge of absorption, by our tests."], "caution": "Some of these results are doubtful; see the notes after them.", "structure": {"cell": {"a": 5.415, "b": 5.583, "c": 7.252, "alpha": 104.26, "beta": 102.65, "gamma": 106.41}, "sites": [["Ca", "2i", 0.3373, 0.6684, 0.7041], ["Zr", "1a", 0, 0, 0], ["Ti", "1b", 0, 0, 0.5], ["Si", "2i", 0.323, 0.6858, 0.2556], ["O", "2i", 0.0876, 0.9294, 0.7379], ["O", "2i", 0.0943, 0.6815, 0.3733], ["O", "2i", 0.2724, 0.3915, 0.1113], ["O", "2i", 0.323, 0.8888, 0.1289], ["O", "2i", 0.3894, 0.2396, 0.5691]], "relaxed_in": "r²SCAN", "starting_structure": "a calculated one from the Materials Project"}, "values": {"stable_charges": null, "transition_levels": null}, "ground_state": {"method": "r²SCAN", "program": "our DFT code", "energy_above_hull_meV_per_atom": 10, "magnetic_order": "none"}, "notes_on_the_results": {"notes": ["VASP then ran HSE06 on five of the defect's structures and on the perfect cell, with the atoms held. Those are the states that were stable in r²SCAN or might become so, and the hybrid hasn't tested any other charge. The valence-band top is the perfect cell's highest level, moved by r²SCAN's step from its k-point to the true top, and the gap of 5.0 eV is HSE06's by our DFT code.", "Its levels in HSE06 aren't settled, since not every run finished soundly.", "Counting from the valence-band top, the study from r²SCAN's energies, in the same gap, has (+3/+2) at 0.09 eV; (+2/0) unsettled at 0.56 eV; (0/−1) at 1.21 eV. That study's energy at a charge of 0 isn't plain r²SCAN's, whose self-interaction tends to spread a carrier. The trapped hole's energy is taken from its orbital, as calculated in the same structure without that carrier. Not all of that study's levels are settled.", "These further numbers aren't settled. By HSE06's own states, at +2, +1, 0 and −1, (+2/0) lies 0.84 eV above the valence-band top, and (0/−1) lies 0.88 eV above the valence-band top."]}, "run_times": {"this_property": ["Our DFT code, r²SCAN single point (16 atoms, 60 k-points): 15 s on 4 vCPUs (Intel Xeon).", "Our DFT code, HSE06 single point with band energies (16 atoms, 36 k-points, bands at 2 k-points): 55 s on 16 vCPUs (AMD EPYC).", "Our DFT code, r²SCAN single point with band energies (16 atoms, 120 k-points, bands at 4 k-points): 9 s on 16 vCPUs (AMD EPYC).", "Our DFT code, r²SCAN DFPT Γ-point phonons, permittivity and Born charges with their ground state (16 atoms, 60 k-points, further k-points of its own for the field's response): 39 s on 16 vCPUs (AMD EPYC).", "pydefect, finite-size charge corrections, 25 runs: 2 to 4 s each on 4 vCPUs, summing to 53 s.", "Its runs, timed or not, include those on the perfect crystal, and the semilocal search for the defect's structures."]}}